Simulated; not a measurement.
{"formula": "ZrTiO4", "space_group": "P1", "property": "Seebeck coefficient against doping and temperature", "of": {"carriers": "holes"}, "method": {"name": "Boltzmann equation at a constant relaxation time, on r²SCAN's bands with spin–orbit coupling", "program": "The DFT code and BoltzTraP2 26.3.1", "known_error": "In our only tests with gaps over 1 eV in r²SCAN, on three oxides and TiCoSb, whose gaps reach 2.2 eV, it fell short of all 14 measured coefficients, typically by a third. Our checks add no k-points between the lines that a note describes, so a value can occasionally be off by several times what they show, above all where many bands cross near an edge, as in a supercell."}, "notes": ["Each mass is that of one parabolic band with as many holes and the same conductivity or Seebeck coefficient.", "The values without an axis are for grains of all orientations side by side. In so low a symmetry the axes are the conductivity's principal ones, which are found anew at each doping and temperature.", "While one sign of carrier conducts, the coefficient depends on how the relaxation time changes with energy, and not on its length. The second set of values has scattering in proportion to the density of states, which in doped crystals missed measurements by more, nearly always falling short, and sometimes had the wrong sign.", "Doping only moves the Fermi level in the static crystal's bands, which is crude at 10²¹ per cm³. Phonon drag and polarons are left out, and whether the crystal can be so doped or so heated isn't calculated.", "The remaining notes are on the crystal's structure and ground state.", "In a wide-gap oxide of Ti, V, Nb, Ta, Mo or W, the gap in r²SCAN is typically 0 to 15% below the measured edge of absorption, by our tests."], "caution": "Some of these results are doubtful; see the notes after them.", "structure": {"cell": {"a": 4.911, "b": 5.388, "c": 10.003, "alpha": 94.71, "beta": 92.35, "gamma": 91.24}, "sites": [["Zr", "1a", 0, 0, 0], ["Zr", "1a", 0.0196, 0.0174, 0.5008], ["Zr", "1a", 0.4355, 0.5022, 0.0041], ["Zr", "1a", 0.9476, 0.577, 0.7198], ["Ti", "1a", -0.0239, 0.5894, 0.2366], ["Ti", "1a", 0.4733, 0.4774, 0.4781], ["Ti", "1a", 0.4938, 0.1166, 0.7422], ["Ti", "1a", 0.521, 0.0763, 0.2339], ["O", "1a", 0.177, 0.6934, 0.8918], ["O", "1a", 0.2146, 0.665, 0.3951], ["O", "1a", 0.2295, 0.8801, 0.6532], ["O", "1a", 0.177, 0.332, 0.1395], ["O", "1a", 0.2722, 0.8297, 0.145], ["O", "1a", 0.2344, 0.1976, 0.8783], ["O", "1a", 0.237, 0.3633, 0.6153], ["O", "1a", 0.3112, 0.1639, 0.3842], ["O", "1a", 0.6568, 0.1757, 0.0735], ["O", "1a", 0.6657, 0.4201, 0.8334], ["O", "1a", 0.7238, 0.2316, 0.594], ["O", "1a", 0.7102, 0.4109, 0.3192], ["O", "1a", 0.7397, 0.9183, 0.8191], ["O", "1a", 0.7392, 0.7098, 0.5561], ["O", "1a", 0.7993, 0.9163, 0.3145], ["O", "1a", 0.7855, 0.6845, 0.081]], "relaxed_in": "r²SCAN", "starting_structure": "a calculated one from the Materials Project"}, "values": {"net_doping_per_cm3": [1e+18, 1e+19, 1e+20, 1e+21], "seebeck_coefficient_microvolt_per_K": {"300 K": [645, 447, 253, 87], "600 K": [741, 543, 346, 167], "900 K": [806, 608, 411, 223]}, "seebeck_coefficient_with_scattering_by_density_of_states_microvolt_per_K": {"300 K": [601, 403, 212, 47], "600 K": [682, 484, 287, 99], "900 K": [735, 537, 339, 148]}, "seebeck_coefficient_by_axis_microvolt_per_K": {"best conducting": {"300 K": [642, 444, 251, 86], "600 K": [739, 541, 344, 166], "900 K": [807, 608, 411, 224]}, "second": {"300 K": [651, 453, 258, 85], "600 K": [740, 542, 345, 162], "900 K": [801, 603, 406, 217]}, "third": {"300 K": [643, 445, 248, 96], "600 K": [752, 554, 358, 187], "900 K": [818, 620, 423, 235]}}, "conductivity_over_relaxation_time_1e18_per_ohm_m_s": {"300 K": [0.0079, 0.078, 0.76, 6.1], "600 K": [0.006, 0.059, 0.59, 5.1], "900 K": [0.0046, 0.046, 0.45, 4.1]}, "conductivity_over_relaxation_time_by_axis_1e18_per_ohm_m_s": {"best conducting": {"300 K": [0.013, 0.13, 1.2, 9.9], "600 K": [0.0095, 0.095, 0.93, 8.1], "900 K": [0.0073, 0.073, 0.72, 6.6]}, "second": {"300 K": [0.0079, 0.079, 0.78, 6.4], "600 K": [0.0061, 0.061, 0.6, 5.2], "900 K": [0.0047, 0.046, 0.46, 4.2]}, "third": {"300 K": [0.0029, 0.029, 0.28, 2.0], "600 K": [0.0023, 0.023, 0.22, 2.0], "900 K": [0.0018, 0.018, 0.18, 1.7]}}, "fermi_level_below_the_valence_band_top_eV": {"300 K": [-0.13, -0.07, -0.01, 0.09], "600 K": [-0.33, -0.21, -0.09, 0.06], "900 K": [-0.55, -0.37, -0.19, 0.0]}, "conductivity_mass_in_electron_masses": {"300 K": [3.6, 3.6, 3.7, 4.6], "600 K": [4.7, 4.7, 4.8, 5.5], "900 K": [6.1, 6.1, 6.2, 6.8]}, "seebeck_mass_in_electron_masses": {"300 K": [3.2, 3.2, 3.2, 3.1], "600 K": [3.4, 3.4, 3.4, 3.6], "900 K": [3.8, 3.8, 3.8, 3.9]}, "highest_power_factor_over_relaxation_time_1e10_W_per_m_K2_s": {"300 K": 5.9, "600 K": 14, "900 K": 21}, "doping_at_that_power_factor_per_cm3": {"300 K": 3e+20, "600 K": 1e+21, "900 K": 1e+21}, "seebeck_coefficient_at_that_power_factor_microvolt_per_K": {"300 K": 165, "600 K": 167, "900 K": 223}, "gap_of_these_bands_eV": 3.18}, "ground_state": {"method": "r²SCAN", "program": "dft", "energy_above_hull_meV_per_atom": 21, "magnetic_order": "none"}, "notes_on_the_results": {"notes": ["The bands have a gap of 3.18 eV, against a gap of 3.19 eV without spin–orbit coupling.", "Within 0.3 eV of their top, the valence bands have maxima at the zone-boundary point k = (0, 0, 0.5) (one valley), at a point near k = (−0.18, 0.08, 0.5) (one valley, 0.16 eV lower), at the zone-boundary point k = (0, 0, 0.5) (one valley, 0.23 eV lower) and at Γ (one valley, 0.27 eV lower). Here k is in the reciprocal axes of the conventional cell. Valleys with a barrier of under 15 meV between them count as one. Where two bands cross, the interpolation can make the crossing look like a valley.", "The sums count the calculated bands' states within 1.2 eV of the band edges, with BoltzTraP2's limit on the Fermi function's argument (fd._FD_XMAX) set to 60. For the second set, our script finds the mean squared velocity at each energy in bins of 0.005 meV, on up to eight randomly shifted k-meshes.", "BoltzTraP2 interpolated the bands from 626 k-points that symmetry leaves distinct, and misses further points near the edges by about 1 meV. The crystal's lattice planes lie up to 10.0 Å apart, so each k-point near a band edge was put on a line of 12 across the zone, at right angles to those planes. As a check, the sums were repeated with lines of half as many, and with a Fourier series that is smoother from one line to the next, each time with other random shifts. That changes the given tables of Seebeck coefficients and conductivities by 2% or less, with a coefficient's size taken as at least 86 μV/K and at most 500.", "The highest power factor is sought among the dopings of 10¹⁷ to 10²¹ per cm³ that give the coefficient the carriers' own sign, and leave the Fermi level within 0.5 eV of the gap. At 600 and 900 K it is still rising at one of those limits.", "The remaining notes are on the crystal's structure and ground state.", "The crystal's relaxation moved far from the starting structure.", "Another structure of this formula, one from Alexandria in space group P2/c, lies 17 meV per atom below the crystal."]}, "run_times": {"this_property": ["r²SCAN+SOC single point with band energies, 2 runs (24 atoms, 40 k-points): 2.1 min (bands at 76 k-points) and 2.7 min (bands at 146 k-points) on 16 vCPUs (Intel Xeon).", "r²SCAN+SOC single point with band energies, 3 runs (24 atoms, 40 k-points): from 3.0 min to 5.1 min (both of those: bands at 147 k-points) on 16 vCPUs (Intel Xeon), summing to 12 min.", "BoltzTraP2, band interpolation and Boltzmann transport, 3 runs (24 atoms, 48 bands): from 47 s (314 irreducible k-points) to 60 s (626 irreducible k-points) on 4 vCPUs (AMD EPYC), summing to 2.8 min.", "BoltzTraP2, band interpolation and search for valleys (24 atoms, 48 bands, 190 irreducible k-points): 2 s on 4 vCPUs (Intel Xeon).", "Together these used 4.5 vCPU-hours."]}}